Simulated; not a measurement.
{"formula": "Gd2Ni2O5", "space_group": "P4/mmm", "property": "surface energy and band edges", "of": {"face": "(1 0 3)", "terminations": ["0.5 O (out of GdO), with O at 0.71 Å, Gd at 0.99 Å and NiO at 1.67 Å beneath it as cut", "O, with NiO at 0.96 Å, GdO0.5 (out of GdO) at 1.27 Å and NiO at 1.58 Å beneath it as cut"]}, "method": {"name": "r²SCAN+U (U = 2.4 eV on Ni) on a slab", "program": "dft"}, "notes": ["The cut isn't flat, but goes round some atoms.", "The cut breaks 26.7 Gd–O (2.44 to 2.77 Å) and 7.6 Ni–O (1.90 to 1.94 Å) bonds per nm², for the two new faces together.", "The slab's two sides differ, so its energy and stress are their means, and any pair of numbers is in the order of the terminations.", "With a U, the d or f electrons at a face may have several states, and no other was sought.", "The slab is bare and stoichiometric. A learned potential (PET-OMat, with Tb for Gd) chose its cut.", "The remaining notes are on the crystal's structure and ground state.", "In our tests on oxides, the gap in r²SCAN with a U missed measured ones by 0.5 eV on average, and was about as often too wide as too narrow.", "r²SCAN+U can choose the wrong magnetic order, or give one to a crystal that really has none."], "caution": "Some of these results are doubtful; see the notes after them.", "values": {"mean_surface_energy_J_per_m2": null, "ionisation_energy_eV": null, "electron_affinity_eV": null}, "structure": {"cell": {"a": 3.879, "c": 6.903}, "sites": [["Gd", "1a", 0, 0, 0], ["Gd", "1b", 0, 0, 0.5], ["Ni", "2h", 0.5, 0.5, 0.2757], ["O", "1c", 0.5, 0.5, 0], ["O", "4i", 0, 0.5, 0.2858]], "relaxed_in": "r²SCAN+U (U = 2.4 eV on Ni)", "starting_structure": "a calculated one from the Open Quantum Materials Database", "slab": {"atoms": 162, "thickness_A": 17.8, "surface_cell": {"a": 7.76, "b": 14.08, "gamma": 74.0}}}, "ground_state": {"method": "r²SCAN+U", "program": "dft", "energy_above_hull_meV_per_atom": 276, "magnetic_order": "antiferromagnetic"}, "notes_on_the_results": {"notes": ["As cut, the slab has an electric field inside, from a polar cut or from charge that passes between its sides, and it wasn't relaxed. Another termination of this face needn't have one. Such a field tilts a slab's levels, and makes its energy depend on its thickness. So its figures are unreliable, and none is given as a value."], "on_the_method": {"known_error": "None applies, since it gives no value."}}, "run_times": {"this_property": ["The learned potential PET-OMat, first guess at the structure, which DFT may not use (18 atoms): 8 s on 4 vCPUs (AMD EPYC).", "The learned potential PET-OMat, screening and relaxations of candidate slabs, 5 runs: from 9 s (at most 96 atoms) to 5.4 min (at most 176 atoms, 5 faces) on 16 vCPUs, summing to 14 min.", "r²SCAN+U relaxation in a fixed cell (72 atoms, 6 k-points, spin-polarised, cell with vacuum, 7 steps): 4.0 min on 16 vCPUs (Intel Xeon 6975P-C).", "r²SCAN+U single point (72 atoms, 6 k-points, spin-polarised, cell with vacuum): 6 s on one H100 GPU.", "r²SCAN+U single point, 3 runs (18 atoms, spin-polarised): from 43 s (60 k-points) to 2.3 min (78 k-points) on 4 vCPUs (Intel Xeon), summing to 4.1 min.", "r²SCAN+U relaxation in a fixed cell, 3 runs (6 k-points, spin-polarised, cell with vacuum): from 3.9 min (108 atoms, 9 steps) to 12 min (108 atoms, 7 steps) on 16 vCPUs, summing to 23 min.", "r²SCAN+U single point, 2 runs (spin-polarised): 8 s (108 atoms, 6 k-points, cell with vacuum) and 14 s (18 atoms, 924 k-points) on one H100 GPU.", "r²SCAN+U single point, 3 runs (spin-polarised, cell with vacuum): from 1.9 min (90 atoms, 8 k-points) to 21 min (162 atoms, 9 k-points) on 16 vCPUs, summing to 26 min.", "r²SCAN+U single point (18 atoms, 117 k-points, spin-polarised): 3.8 min on 4 vCPUs (Intel Xeon Platinum 8488C).", "r²SCAN+U single point (162 atoms, 28 k-points, spin-polarised, cell with vacuum): 33 min on 32 vCPUs (AMD EPYC).", "r²SCAN+U single point with band energies (108 atoms, 6 k-points, bands at 14 k-points, spin-polarised, cell with vacuum): 6.6 min on 16 vCPUs (Intel Xeon).", "r²SCAN+U single point with band energies (18 atoms, 32 k-points, bands at 1 k-point, spin-polarised): 19 s on 4 vCPUs (AMD EPYC).", "HSE06 single point with band energies (18 atoms, 32 k-points, bands at 1 k-point, spin-polarised): 77 s on 16 vCPUs (Intel Xeon).", "Together these used 38 vCPU-hours and 28 s of an H100.", "These runs were for 4 cuts of its faces together."]}}